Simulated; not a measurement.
{"formula": "RbMnP", "space_group": "P4/nmm", "property": "lattice thermal conductivity", "of": {"temperature_K": 600}, "method": {"name": "the phonons' Boltzmann equation with three-phonon, four-phonon and isotope scattering but none by spins, and wave-like tunnelling between branches, on forces from r²SCAN+rVV10", "program": "The DFT code, phono3py 4.13 and FourPhonon 1.3, with our own scripts for the force constants", "known_error": "In our test of r²SCAN near 300 K on 44 crystals that are bonded in three dimensions, it lay typically 13% above single crystals' measured values and 50% above polycrystals', and one in ten was off by a factor of 2. None of those was a metal or a magnet, or held hydrogen."}, "notes": ["The crystal is taken as perfectly ordered, and any mixing of its elements on one kind of site, as in a solid solution, would usually lower the conductivity, and greatly if their masses differ widely.", "The conductivity is a mean over directions, for the perfect lattice as it is at 0 K, whether or not that survives to this temperature.", "The force constants were fitted to the forces in 54 randomly displaced supercells, with Born charges found by perturbation theory with PBEsol+U, on the crystal as relaxed in that, with a U of 3.9 eV on Mn.", "The forces are those of the antiferromagnetic state that was calculated, at 0 K. Heat that the spins carry is left out, and so is their scattering of phonons. That scattering would lower the lattice's part, above all where the spins are disordered. In our test at 300 K, MnF₂, MnO and MnTe, and NiO and Fe₂O₃ with a U, came out at 0.7 to 1.4 times their measured conductivities, but Cr₂O₃ at 3.4 times.", "The strongest bonds set the cubic forces' share, which says little of a loosely held atom.", "The carriers' medians are weighted by the heat that each mode carries, and that of the free path needn't be the product of the other two. These medians follow whichever modes still carry the heat, so more scattering can raise them.", "The carriers' speed along a direction is only its part that way, and the figures that name no direction are of the mean.", "Branches are counted from the lowest at each wavevector.", "The phonons' mesh has 2,025 wavevectors, and a listed mode's share of the heat is that of all its equivalent wavevectors together. The modes nearest Γ also stand for the longer waves that the mesh misses, so their shares, and those of the lowest frequencies, depend on the mesh. The four-phonon rates are sampled at random, so the lifetime and share of a mode that is scattered mostly that way can be far off.", "Tunnelling between branches is in the conductivity, and is left out of the shares of the heat and of the medians.", "The heat capacity and the diffusivity too are the vibrations' alone.", "Wavevectors q are in the reciprocal axes of the conventional cell.", "The remaining notes are on the crystal's structure and ground state.", "Without a U, the gap in r²SCAN+rVV10 of a compound with moments on an open d shell can be several times too narrow.", "r²SCAN+rVV10 can choose the wrong magnetic order, or give one to a crystal that really has none."], "caution": "The crystal's structure or ground state is in some doubt; see the notes after the results.", "values": {"conductivity_W_per_m_K": 2.7, "conductivity_by_axis_W_per_m_K": {"a": 3.6, "b": 3.6, "c": 0.83}, "isotopically_pure_conductivity_W_per_m_K": 2.7, "conductivity_in_100_nm_grains_W_per_m_K": 2.0, "conductivity_by_axis_within_one_100_nm_grain_W_per_m_K": {"a": 2.7, "b": 2.7, "c": 0.62}, "frequency_below_which_heat_is_carried_in_100_nm_grains_cm-1": {"50%": 54, "90%": 131}, "percent_of_heat_by_the_lowest_three_branches_in_100_nm_grains": 74, "lattice_thermal_diffusivity_mm2_per_s": 1.6, "isochoric_heat_capacity_MJ_per_m3_K": 1.7, "heat_carriers": {"median_free_path_nm": 25, "median_speed_km_per_s": 2.2, "median_lifetime_ps": 9.3, "percent_of_heat_capacity_that_carries_half_the_heat": 1.6}, "heat_carriers_along_the_best_direction": {"median_speed_km_per_s": 1.8, "median_lifetime_ps": 9.2, "percent_of_heat_capacity_that_carries_half_the_heat": 1.0}, "heat_carriers_along_the_worst_direction": {"median_speed_km_per_s": 0.95, "median_lifetime_ps": 14, "percent_of_heat_capacity_that_carries_half_the_heat": 0.51}, "frequency_below_which_heat_is_carried_cm-1": {"50%": 48, "90%": 122}, "percent_of_heat_by_frequency_cm-1": {"0 to 20": 7, "20 to 40": 34, "40 to 60": 24, "60 to 80": 16, "80 to 100": 6, "100 to 120": 3, "120 to 140": 4, "140 to 160": 2, "over 160": 4}, "percent_of_heat_by_branch": {"1": 29, "2": 25, "3": 26, "4": 2, "5": 3, "6": 2, "7 to 18": 13}, "modes_that_carry_the_most_heat": [{"branch": 3, "at": "q = (1/15, 0, 0)", "equivalent_wavevectors": 4, "frequency_cm-1": 24, "speed_km_per_s": 4.4, "lifetime_ps": 50, "percent_of_heat": 4.2}, {"branch": 3, "at": "q = (1/15, 0, 1/9)", "equivalent_wavevectors": 8, "frequency_cm-1": 27, "speed_km_per_s": 4.1, "lifetime_ps": 28, "percent_of_heat": 3.3}, {"branch": 3, "at": "q = (1/15, 1/15, 1/9)", "equivalent_wavevectors": 8, "frequency_cm-1": 35, "speed_km_per_s": 4.1, "lifetime_ps": 19, "percent_of_heat": 2.0}, {"branch": 2, "at": "q = (1/15, 1/15, 1/9)", "equivalent_wavevectors": 8, "frequency_cm-1": 25, "speed_km_per_s": 2.9, "lifetime_ps": 33, "percent_of_heat": 1.7}, {"branch": 2, "at": "q = (1/15, 0, 0)", "equivalent_wavevectors": 4, "frequency_cm-1": 16, "speed_km_per_s": 3.0, "lifetime_ps": 42, "percent_of_heat": 1.6}, {"branch": 3, "at": "q = (1/15, 1/15, 0)", "equivalent_wavevectors": 4, "frequency_cm-1": 33, "speed_km_per_s": 4.3, "lifetime_ps": 25, "percent_of_heat": 1.6}, {"branch": 2, "at": "q = (2/15, 1/15, 1/9)", "equivalent_wavevectors": 16, "frequency_cm-1": 36, "speed_km_per_s": 2.6, "lifetime_ps": 20, "percent_of_heat": 1.5}, {"branch": 2, "at": "q = (1/15, 0, 1/9)", "equivalent_wavevectors": 8, "frequency_cm-1": 18, "speed_km_per_s": 2.8, "lifetime_ps": 24, "percent_of_heat": 1.2}], "heat_capacity_weighted_anharmonic_linewidth_percent_of_frequency": 2.3, "cubic_forces_at_classical_thermal_displacements_percent_of_harmonic": 30, "four_phonon_percent_of_heat_carrying_phonons_scattering": 17, "tunnelling_percent_of_conductivity": 3}, "structure": {"origin_choice": 2, "cell": {"a": 4.233, "c": 8.051}, "sites": [["Rb", "2c", 0.25, 0.25, 0.3554], ["Mn", "2a", 0.75, 0.25, 0], ["P", "2c", 0.25, 0.25, 0.8357]], "relaxed_in": "r²SCAN+rVV10", "starting_structure": "a calculated one from the Materials Project"}, "ground_state": {"method": "r²SCAN+rVV10", "program": "dft", "energy_above_hull_meV_per_atom": 0, "magnetic_order": "antiferromagnetic"}, "notes_on_the_results": {"notes": ["The conductivity would be 23% higher without four-phonon scattering, and 3% lower in the relaxation-time approximation.", "Our own correction for the longest sound waves, which phono3py's mesh samples poorly, gives 8% of the conductivity.", "The grains' walls are taken to scatter every phonon. The conductivity in grains includes 0.07 W/(m K) of tunnelling, which was calculated again with the walls' scattering added to the modes' widths. The values by axis within one grain include tunnelling.", "By the fitted force constants, the lowest optical mode at Γ is 80 cm⁻¹, moving the atoms mostly perpendicular to c, with 98% of its kinetic energy on Rb; and the lowest mode of the waves that double the cell, at Z, is 28 cm⁻¹, moving the atoms mostly perpendicular to c, with 41% of its kinetic energy on Rb, 38% on Mn and 21% on P. Under 40 cm⁻¹ the fit can be off by tens of cm⁻¹, and can hide a weak instability. A mode can be low because its atoms are heavy, so these shares needn't show which atom is held most loosely.", "A separate calculation of its harmonic spectrum, by frozen waves, found no imaginary mode at its own wavevectors.", "The remaining notes are on the crystal's structure and ground state.", "The crystal's relaxation moved far from the starting structure.", "The crystal's strongest bonds, judged by their lengths, formed layers before its relaxation, and now form a three-dimensional network."]}, "run_times": {"this_property": ["Drawing of randomly displaced supercells: 1 s on 4 vCPUs (AMD EPYC).", "r²SCAN+rVV10 single point, 58 runs (spin-polarised): from 10 s (36 atoms, 6 k-points) to 69 s (60 atoms, 18 k-points) on 16 vCPUs (AMD EPYC), summing to 19 min.", "PBEsol+U single point, 2 runs (12 atoms, spin-polarised): 5 s (32 k-points) and 10 s (144 k-points) on 4 vCPUs (AMD EPYC).", "PBEsol+U relaxation (12 atoms, 32 k-points, spin-polarised, 5 steps): 8 s on 4 vCPUs (AMD EPYC).", "PBEsol+U single point with band energies (12 atoms, 144 k-points, bands at 42 k-points, spin-polarised): 12 s on 16 vCPUs (AMD EPYC).", "PBEsol+U single point with band energies (12 atoms, 144 k-points, bands at 3 k-points, spin-polarised): 12 s on 4 vCPUs (AMD EPYC).", "PBEsol+U DFPT permittivity and Born charges with their ground state (12 atoms, 72 k-points, 243-point k-mesh for the density and further k-points of its own for the field's response, spin-polarised): 64 s on 16 vCPUs (AMD EPYC).", "phono3py and FourPhonon, phonon Boltzmann transport with three-phonon scattering and randomly sampled four-phonon processes, after a fit of force constants to given forces (6 atoms, 2,025 three-phonon q-points): 3.9 min on 16 vCPUs (Intel Xeon).", "Together these used 6.6 vCPU-hours."]}}